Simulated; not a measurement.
{"formula": "In2Ga2Sn", "space_group": "C2/m", "property": "plasma frequency and Fermi velocity", "method": {"name": "r²SCAN", "program": "The DFT code and BoltzTraP2 26.3.1", "known_error": "In our tests on 28 metals, its plasma frequencies missed the measured ones by 13% in the median and were mostly too high, most of all in the magnets Fe and FeSn, at 1.7 and 2.6 times the measured."}, "notes": ["BoltzTraP2 interpolated the bands from 3630 irreducible k-points. The sums over the Fermi surface are at 300 K, without spin–orbit coupling. The plasma frequency is Drude's, unscreened. All electrons are taken to have one mean free path λ, which isn't calculated. Correlations that make electrons heavier are left out.", "The remaining notes are on the crystal's structure and ground state.", "r²SCAN puts grey tin, the reference for Sn, about 0.1 eV per atom too far below white tin, the metal (against the real difference in Mehl et al., arXiv:2010.07168). So a metal's formation energy can be about 0.1 eV too high for each Sn atom, as our fit to measured intermetallics also finds, with a wide scatter. That changes its energy above the hull only where elemental Sn is a competing phase."], "values": {"plasma_frequency_eV": 8.64, "rms_fermi_velocity_1e5_m_per_s": 12.8, "resistivity_times_mean_free_path_1e-16_ohm_m2": 8.95, "lowest_plasma_frequency_eV": 7.45, "highest_plasma_frequency_eV": 9.5, "resistivity_times_mean_free_path_along_best_axis_1e-16_ohm_m2": 7.58, "resistivity_times_mean_free_path_along_worst_axis_1e-16_ohm_m2": 11.6}, "structure": {"cell": {"a": 17.367, "b": 4.161, "c": 3.288, "beta": 88.74}, "sites": [["In", "4i", 0.3919, 0, 0.5272], ["Ga", "4i", 0.2279, 0, 0.2468], ["Sn", "2a", 0, 0, 0]], "relaxed_in": "r²SCAN", "starting_structure": "a calculated one from the Alexandria database"}, "ground_state": {"method": "r²SCAN", "program": "dft", "energy_above_hull_meV_per_atom": 114, "magnetic_order": "none"}, "notes_on_the_results": {"notes": ["The plasma frequency is 9.50 eV along b, 8.84 at 4° from c and 7.45 at 4° from the normal to the bc plane, with a root mean square of 8.64. On their own k-mesh, these sums have 0.41 states per eV and atom at the Fermi level.", "The resistivity times λ is 7.58 × 10⁻¹⁶ Ω m² along b, 8.56 at 7° from c and 11.6 at 7° from the normal to the bc plane, with a harmonic mean of 8.95."]}, "run_times": {"this_property": ["r²SCAN single point with band energies (5 atoms, 384 k-points, bands at 176 k-points): 27 s on 4 vCPUs (Intel Xeon).", "r²SCAN single point with band energies, 7 runs (5 atoms, 384 k-points): from 6 s (bands at 466 k-points) to 53 s (bands at 1,815 k-points) on 16 vCPUs, summing to 2.1 min.", "BoltzTraP2, band interpolation and Boltzmann transport, 3 runs (5 atoms, 6 bands): from 9 s (466 irreducible k-points) to 19 s (1,263 irreducible k-points) on 4 vCPUs (AMD EPYC), summing to 38 s.", "BoltzTraP2, band interpolation and Boltzmann transport (5 atoms, 6 bands, 3,630 irreducible k-points): 39 s on 32 vCPUs (Intel Xeon).", "Together these used 59 vCPU-minutes."]}}